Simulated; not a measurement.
{"formula": "K2LiUSe4", "space_group": "P2/m", "property": "Bader charges", "method": {"name": "r²SCAN+rVV10, with Bader's analysis of the density", "program": "our DFT code", "known_error": "In our tests on over 100 crystals, our DFT code's and VASP's mean charges of an element differed by 0.01 e in the median, and by about 0.3 e at most, in perchlorates, where our DFT code's match a calculation with all the electrons."}, "notes": ["A Bader charge is not an oxidation state: in a salt it's usually smaller, and in an alloy it also counts how the atoms share the space.", "Our own script averages the atoms' charges, and gives any maximum of the density on a bond between two like atoms of a non-metal or metalloid to those atoms.", "The values leave out spin–orbit coupling.", "The remaining notes are on the crystal's structure and ground state.", "A partly filled 5f shell has several states in r²SCAN, and a calculation can end in one that is up to 0.1 eV per atom above the lowest, with another gap and another ranking of the magnetic orders.", "The ground state's moments on uranium are the spins alone, without the orbital moments that spin–orbit coupling brings. The real moments on uranium, and their order, may be quite different, or they may vanish.", "r²SCAN puts the filled 5f levels of uranium too high and the empty ones too low, so the real gap may be much wider than r²SCAN's.", "With spin–orbit coupling a gap in r²SCAN+rVV10 is usually too narrow, so it needn't be nearer the real one than the gap without.", "r²SCAN+rVV10 can choose the wrong magnetic order, or give one to a crystal that really has none."], "values": {"mean_charges_e": {"K": 0.79, "Li": 0.91, "U": 2.02, "Se": -1.13}, "mean_basin_volumes_Å3": {"K": 21.3, "Li": 4.2, "U": 20.0, "Se": 38.4}}, "structure": {"cell": {"a": 6.97, "b": 4.239, "c": 7.824, "beta": 107.5}, "sites": [["K", "1a", 0, 0, 0], ["K", "1e", 0.5, 0.5, 0], ["Li", "1f", 0, 0.5, 0.5], ["U", "1g", 0.5, 0, 0.5], ["Se", "2m", 0.2519, 0, 0.701], ["Se", "2n", 0.2702, 0.5, 0.3]], "relaxed_in": "r²SCAN+rVV10", "starting_structure": "a calculated one from the Alexandria database"}, "ground_state": {"method": "r²SCAN+rVV10", "program": "our DFT code", "energy_above_hull_meV_per_atom": 25, "magnetic_order": "antiferromagnetic"}, "run_times": {"this_property": ["Our DFT code, r²SCAN+rVV10 single point with Bader charges (16 atoms, 90 k-points, spin-polarised): 90 s on 16 vCPUs (Intel Xeon)."]}}